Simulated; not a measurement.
{"formula": "Ti(SO3)2", "space_group": "P2_1/c", "property": "lattice thermal conductivity", "of": {"temperature_K": 300}, "method": {"name": "the phonons' Boltzmann equation with three-phonon, four-phonon and isotope scattering, and wave-like tunnelling between branches, on forces from r²SCAN+U", "program": "The DFT code, and phono3py 4.13, with our own scripts for the force constants, the four-phonon rates and the isotopes' scattering", "known_error": "In our test of r²SCAN near 300 K on 44 crystals that are bonded in three dimensions, it lay typically 13% above single crystals' measured values and 50% above polycrystals', and one in ten was off by a factor of 2. Our first tests had four-phonon rates from the quartic constants alone. With this record's method, on r²SCAN's or r²SCAN+rVV10's forces from the DFT code, 68 crystals' conductivities near 300 K lay a median of 12% above their measured values, and missed them by a factor of 1.3 on average. Most of those have no molecular ion."}, "notes": ["The crystal is taken as perfectly ordered, and any mixing of its elements on one kind of site, as in a solid solution, would usually lower the conductivity, and greatly if their masses differ widely.", "The conductivity is a mean over directions, for the perfect lattice as it is at 0 K, whether or not that survives to this temperature.", "The force constants were fitted to the forces in 78 randomly displaced supercells, with Born charges found by perturbation theory with r²SCAN+U.", "The strongest bonds set the cubic forces' share, which says little of a loosely held atom.", "The carriers' medians are weighted by the heat that each mode carries, and that of the free path needn't be the product of the other two. These medians follow whichever modes still carry the heat, so more scattering can raise them.", "The carriers' speed along a direction is only its part that way, and the figures that name no direction are of the mean.", "Branches are counted from the lowest at each wavevector.", "The phonons' mesh has 385 wavevectors, and a listed mode's share of the heat is that of all its equivalent wavevectors together. The modes nearest Γ also stand for the longer waves that the mesh misses, so their shares, and those of the lowest frequencies, depend on the mesh.", "Tunnelling between branches is in the conductivity, and is left out of the shares of the heat and of the medians.", "An element's sites are numbered in the order in which the structure lists them.", "Wavevectors q are in the reciprocal axes of the conventional cell.", "The remaining notes are on the crystal's structure and ground state.", "In our tests on oxides, the gap in r²SCAN with a U missed measured ones by 0.5 eV on average, and was about as often too wide as too narrow."], "structure": {"cell": {"a": 4.69, "b": 8.009, "c": 6.809, "beta": 111.29}, "sites": [["Ti", "2a", 0, 0, 0], ["S", "4e", 0.3538, 0.1366, 0.6832], ["O", "4e", 0.1263, 0.0449, 0.7573], ["O", "4e", 0.2433, 0.1803, 0.1608], ["O", "4e", 0.3509, 0.6503, 0.6195]], "relaxed_in": "r²SCAN+U (U = 1.4 eV on Ti)", "starting_structure": "a guess, made by putting other elements into another crystal's structure, and relaxing or resizing it with learned potentials"}, "values": {"conductivity_W_per_m_K": 2.1, "conductivity_by_axis_W_per_m_K": {"a": 2.6, "b": 2.0, "c": 1.3}, "principal_conductivities_W_per_m_K": [1.3, 2.0, 3.0], "isotopically_pure_conductivity_W_per_m_K": 2.1, "conductivity_in_100_nm_grains_W_per_m_K": 1.9, "conductivity_by_axis_within_one_100_nm_grain_W_per_m_K": {"a": 2.4, "b": 1.9, "c": 1.2}, "frequency_below_which_heat_is_carried_in_100_nm_grains_cm-1": {"50%": 93, "90%": 361}, "percent_of_heat_by_the_lowest_three_branches_in_100_nm_grains": 40, "lattice_thermal_diffusivity_mm2_per_s": 0.97, "isochoric_heat_capacity_MJ_per_m3_K": 2.16, "heat_carriers": {"median_free_path_nm": 2.9, "median_speed_km_per_s": 2.4, "median_lifetime_ps": 1.4, "percent_of_heat_capacity_that_carries_half_the_heat": 4.6}, "heat_carriers_along_the_best_direction": {"median_speed_km_per_s": 2.2, "median_lifetime_ps": 1.6, "percent_of_heat_capacity_that_carries_half_the_heat": 1.8}, "heat_carriers_along_the_worst_direction": {"median_speed_km_per_s": 1.3, "median_lifetime_ps": 1.2, "percent_of_heat_capacity_that_carries_half_the_heat": 4.0}, "frequency_below_which_heat_is_carried_cm-1": {"50%": 84, "90%": 347}, "percent_of_heat_by_frequency_cm-1": {"0 to 50": 29, "50 to 100": 28, "100 to 150": 14, "150 to 200": 6, "200 to 250": 6, "250 to 300": 4, "300 to 350": 4, "350 to 400": 3, "400 to 450": 2, "over 450": 4}, "percent_of_heat_by_branch": {"1": 11, "2": 15, "3": 19, "4": 5, "5": 5, "6": 5, "7 to 54": 40}, "modes_that_carry_the_most_heat": [{"branch": 3, "at": "q = (1/11, 0, −1/7)", "equivalent_wavevectors": 2, "frequency_cm-1": 35, "speed_km_per_s": 5.7, "lifetime_ps": 12, "percent_of_heat": 4.0}, {"branch": 3, "at": "q = (0, 0, 1/7)", "equivalent_wavevectors": 2, "frequency_cm-1": 38, "speed_km_per_s": 6.1, "lifetime_ps": 6.7, "percent_of_heat": 2.5}, {"branch": 3, "at": "q = (0, 1/5, 0)", "equivalent_wavevectors": 2, "frequency_cm-1": 47, "speed_km_per_s": 5.3, "lifetime_ps": 6.4, "percent_of_heat": 2.2}, {"branch": 2, "at": "q = (0, 0, 1/7)", "equivalent_wavevectors": 2, "frequency_cm-1": 32, "speed_km_per_s": 5.0, "lifetime_ps": 8.4, "percent_of_heat": 2.1}, {"branch": 3, "at": "q = (1/11, 0, 0)", "equivalent_wavevectors": 2, "frequency_cm-1": 51, "speed_km_per_s": 6.8, "lifetime_ps": 4.8, "percent_of_heat": 2.0}, {"branch": 2, "at": "q = (0, 1/5, 1/7)", "equivalent_wavevectors": 4, "frequency_cm-1": 28, "speed_km_per_s": 3.3, "lifetime_ps": 9.9, "percent_of_heat": 2.0}, {"branch": 2, "at": "q = (1/11, 1/5, 0)", "equivalent_wavevectors": 4, "frequency_cm-1": 36, "speed_km_per_s": 3.4, "lifetime_ps": 6.2, "percent_of_heat": 1.4}, {"branch": 2, "at": "q = (1/11, 0, 0)", "equivalent_wavevectors": 2, "frequency_cm-1": 33, "speed_km_per_s": 4.7, "lifetime_ps": 6.1, "percent_of_heat": 1.2}], "heat_capacity_weighted_anharmonic_linewidth_percent_of_frequency": 3.8, "cubic_forces_at_classical_thermal_displacements_percent_of_harmonic": 14, "four_phonon_percent_of_heat_carrying_phonons_scattering": 15, "tunnelling_percent_of_conductivity": 26}, "ground_state": {"method": "r²SCAN+U", "program": "dft", "energy_above_hull_meV_per_atom": 62, "magnetic_order": "none"}, "notes_on_the_results": {"notes": ["The isotopes' scattering is by Tamura's formula, with each atom's density of modes from our own sum over 18,518 wavevectors, in place of phono3py's widths.", "The four-phonon rates are our own sum of the golden rule. Beside the quartic constants, their amplitude has the cubic ones in second order, which cancel much of the quartic term where stiff bonds swing.", "Resonances, which the three-phonon rates already count, are subtracted from the four-phonon ones, and a rate that then falls below zero is set to zero.", "The direction of the lowest principal value lies 6° from c.", "The conductivity would be 14% higher without four-phonon scattering, and 1% lower in the relaxation-time approximation.", "Our own correction for the longest sound waves, which phono3py's mesh samples poorly, gives 7% of the conductivity.", "The grains' walls are taken to scatter every phonon. The conductivity in grains includes 0.54 W/(m K) of tunnelling, which was calculated again with the walls' scattering added to the modes' widths. The values by axis within one grain include tunnelling.", "Tunnelling isn't calculated again for the mean values without four-phonon scattering and with one isotope of each element, but is held at 0.54 W/(m K).", "By the fitted force constants, the lowest optical mode at Γ is 46 cm⁻¹, with 66% of its kinetic energy on O (32% on O1 and 21% on O2), 21% on Ti and 13% on S; and the lowest mode of the waves that double the cell, at q = (0, 1/2, 0), is 32 cm⁻¹, with 61% of its kinetic energy on O (26% on O1 and 19% on O2), 21% on Ti and 17% on S. Under 40 cm⁻¹ the fit can be off by tens of cm⁻¹, and can hide a weak instability. A mode can be low because its atoms are heavy, so these shares needn't show which atom is held most loosely.", "A separate calculation of its harmonic spectrum, by frozen waves, found no imaginary mode at its own wavevectors."]}, "run_times": {"this_property": ["Drawing of randomly displaced supercells: 2 s on 4 vCPUs (AMD EPYC).", "r²SCAN+U single point, 68 runs: from 7 s (72 atoms, 4 k-points) to 17 s (90 atoms, 2×2×2 k-mesh) on 16 vCPUs (AMD EPYC), summing to 12 min.", "r²SCAN+U single point, 14 runs: from 12 s (72 atoms, 2 k-points) to 22 s (90 atoms, 2 k-points) on 4 vCPUs (AMD EPYC), summing to 3.9 min.", "r²SCAN+U DFPT permittivity and Born charges with their ground state (18 atoms, 72 k-points, further k-points of its own for the field's response): 27 s on 16 vCPUs (AMD EPYC).", "phono3py and our own script, phonon Boltzmann transport with three-phonon scattering and randomly sampled four-phonon processes, after a fit of force constants to given forces (18 atoms, 385 three-phonon q-points): 12 min on 16 vCPUs (AMD EPYC).", "Together these used 6.8 vCPU-hours."]}}